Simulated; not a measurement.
{"formula": "ZnGa2Se4", "space_group": "P-42m", "property": "band gap under pressure", "method": {"name": "r²SCAN, from cells of slightly less and more volume with the shape and atoms relaxed, at 0 K", "program": "dft", "known_error": "In our tests of r²SCAN on nine mostly stiff crystals without moments, the gap's dE/d ln V was on average 1.0 eV from the measured one and its dE/dP 7 meV per GPa, though a soft crystal's error per GPa can be many times that."}, "notes": ["The remaining notes are on the crystal's structure and ground state.", "The gap in r²SCAN is typically 20 to 30% too narrow, by our tests."], "caution": "The crystal's structure or ground state is in some doubt; see the notes after the results.", "structure": {"cell": {"a": 5.463, "c": 5.635}, "sites": [["Zn", "1a", 0, 0, 0], ["Ga", "2f", 0.5, 0, 0.5], ["Se", "4n", 0.2659, 0.2659, 0.2394]], "relaxed_in": "r²SCAN", "starting_structure": "a calculated one from the Alexandria database"}, "values": {"gap_slope_with_pressure_meV_per_GPa": 80.2, "gap_slope_with_log_volume_eV": -3.96, "least_direct_gap_slope_with_log_volume_eV": -3.96, "hydrostatic_bulk_modulus_GPa": 49.4}, "measured": ["Measured on ZnGa2Se4 (defect stannite, I-42m): bulk modulus 47 GPa (powder, 300 K, high-pressure X-ray diffraction)."], "ground_state": {"method": "r²SCAN", "program": "dft", "energy_above_hull_meV_per_atom": 9, "band_gap_eV": 1.68, "magnetic_order": "none"}, "notes_on_the_results": {"notes": ["With 2% less and more volume (steps of 0.02 in ln V), and the shape and atoms relaxed, the pressure changes by +1.03 and −0.94 GPa, which is a bulk modulus of 49.4 GPa. Each 1% of volume changes a by 0.30% and c by 0.41%.", "The r²SCAN gap changes by +79 meV when squeezed and by −80 meV when stretched, so dE/d ln V is −3.96 eV and dE/dP is 80.2 meV per GPa.", "The gap stays direct, so the least direct gap has nearly the same slope.", "The remaining notes are on the crystal's structure and ground state.", "The crystal lies 9 meV per atom above another structure of this formula, one from the Materials Project in space group I-4."]}, "run_times": {"this_property": ["r²SCAN relaxation in a fixed cell, 5 runs (7 atoms, 250 k-points): from 18 s to 22 s (both of those: 2 steps) on 4 vCPUs (AMD EPYC), summing to 97 s.", "r²SCAN single point with band energies, 3 runs (7 atoms, 54 k-points, bands at 33 k-points): 9 to 10 s each on 4 vCPUs (AMD EPYC), summing to 29 s.", "Together these used 8.4 vCPU-minutes."]}}